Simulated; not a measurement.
{"formula": "CsAg2CeBr6", "space_group": "R3", "property": "effective masses", "method": {"name": "r²SCAN+U without spin–orbit coupling or phonons, as the bare bands' conductivity masses, averaged over each edge's carriers at 300 K", "program": "The DFT code and BoltzTraP2 26.3.1", "known_error": "We have no test on magnets or on bands as narrow as its electrons', whose masses depend strongly on the functional and the U, and whose real carriers often hop as small polarons."}, "notes": ["A carrier's mass is the harmonic mean over directions.", "The distance to the next band is the least at one k-point, among the states within 0.1 eV of the edge.", "A density-of-states mass is that of one band with both spins which would hold as many carriers.", "The moments are held in their order, which a real crystal may have lost at 300 K. Another order, even of nearly the same energy, can halve or double a heavy mass.", "Values are capped at 50 mₑ. A heavier mass is only rough, and the interpolation's noise can make it far too light.", "These masses can depend strongly on the U, and with the same U two codes differed by a quarter in one of our tests. Real carriers in such a crystal may hop as small polarons, which are left out.", "Coordinates of k are in the reciprocal axes of the conventional cell.", "The remaining notes are on the crystal's structure and ground state.", "In our tests on UO₂, CeO₂ and CeF₃, the gap in r²SCAN+U was about 1 to 3 eV too narrow (against the measured gaps in Chen and Kaltsoyannis, J. Phys. Chem. C 126, 11426, 2022; Lukens et al., Chemical Science, 2023; and Itoh et al., Journal of Luminescence, 2009).", "r²SCAN+U can choose the wrong magnetic order, or give one to a crystal that really has none."], "caution": "Some of these results are doubtful; see the notes after them.", "values": {"electron_mass_mₑ": "over 50", "electron_masses_by_direction_mₑ": {"in the ab plane": "over 50", "along c": "over 50"}, "electron_density_of_states_mass_mₑ": 30, "effective_density_of_conduction_states_at_300_K_per_cm3": 4.2e+21, "conduction_bottom_at": "near k = (0, 0, 0.42)", "distance_to_the_next_conduction_band_of_its_spin_eV": 0.0, "distance_to_the_conduction_bottom_of_the_other_spin_eV": 0.41, "hole_mass_mₑ": 2.3, "hole_masses_by_direction_mₑ": {"in the ab plane": 3.2, "along c": 1.5}, "hole_density_of_states_mass_mₑ": 5.4, "effective_density_of_valence_states_at_300_K_per_cm3": 3.2e+20, "valence_top_at": "near k = (0, 0, 0.42)", "distance_to_the_next_valence_band_of_its_spin_eV": 0.0, "distance_to_the_valence_top_of_the_other_spin_eV": 0.0}, "structure": {"cell": {"a": 7.542, "c": 20.607}, "sites": [["Cs", "3a", 0, 0, 0], ["Ag", "3a", 0, 0, 0.2089], ["Ag", "3a", 0, 0, 0.7288], ["Ce", "3a", 0, 0, 0.5384], ["Br", "9b", 0.0103, 0.325, 0.8045], ["Br", "9b", 0.1256, 0.7893, 0.2995]], "relaxed_in": "r²SCAN+U (U = 1 eV on Ce)", "starting_structure": "a calculated one from the Alexandria database"}, "ground_state": {"method": "r²SCAN+U", "program": "dft", "energy_above_hull_meV_per_atom": 47, "magnetic_order": "ferromagnetic", "kind_of_order_is_decided_in_this_method": false}, "notes_on_the_results": {"notes": ["Electrons, whose edge lies at a point near k = (0, 0, 0.42): 470 mₑ in the ab plane and 580 along c, with a harmonic mean of 500. Their density-of-states mass, that of one band with both spins which would hold as many carriers as all their valleys do, is 30.4 mₑ. At the edge's own wavevector, the next band of its spin lies 0.04 eV higher. Among the states within 0.1 eV of the edge, that vertical distance falls to zero. The other spin's edge lies about 0.41 eV higher.", "HSE06 puts the conduction bottom at Γ, so the electrons' masses may differ from these.", "The conduction band may be cerium's 4f, which r²SCAN misplaces.", "The remaining notes are on the crystal's structure and ground state.", "The magnetic order is undecided, since the lowest states are too close to rank with confidence. The spins lie 7.5 Å or more apart and hardly couple, so they would be paramagnetic at all but the lowest temperatures."]}, "run_times": {"this_property": ["r²SCAN+U single point with band energies, 7 runs (10 atoms, 128 k-points, spin-polarised): from 19 s (bands at 17 k-points) to 5.3 min (bands at 320 k-points) on 16 vCPUs, summing to 11 min.", "BoltzTraP2, band interpolation and Boltzmann transport (10 atoms, 10 bands, 550 irreducible k-points): 32 s on 4 vCPUs (AMD EPYC).", "Together these used 2.9 vCPU-hours."]}}